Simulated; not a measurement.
{"subject": "Segregation of P in place of Al to the coincidence interface of RuAl(110) with Ti(0001)", "series": ["Guests in place of Al at the coincidence interface of RuAl(110) with Ti(0001), in which the guest changes", "P in place of Al at the interfaces of RuAl (CsCl type), in which the other material or the faces that meet changes"], "method": "Plane-wave PAW r²SCAN, at a cutoff of 450 eV, with no spin–orbit coupling, zero-point energy or entropy. The periodic cell has 192 sites and one guest for every 1.26 nm² of the interface, 9.9 Å from its images. Its size is fixed, and its second interface, whose atoms are held, is 12.8 Å away across the RuAl. The learned potential PET-MAD proposed forms at the interface from 80 starts. r²SCAN relaxed 9 of those forms, mostly the likeliest to be lowest. The perfect crystal, in a cell of 128 sites, was searched likewise. Throughout, the perfect crystal included, the guest replaces one Al atom. It may prefer another sort of site, which isn't compared here. A guest beside a vacancy wasn't tried, and a large one may lie lower there. Nor was it tried on the sites of the Ti or inside that, where it may lie lower. Relaxations ran to 0.015 eV/Å, looser than the program's default, on 3 k-points with a Gaussian smearing of 0.25 eV. Each energy is a single point on 20 k-points, at a smearing of 0.15 eV, with a search for lower electronic states, extrapolated to no smearing. In those the program solves a few k-points and interpolates to the rest, which isn't its default, and the search's trials take a coarser mesh. The other cells' meshes are about as dense. The other methods are such single points on r²SCAN's lowest structures, scaled to their own volume of RuAl: PBEsol (360 eV, lengths × 0.9975) and RPBE (360 eV, lengths × 1.0131). Neighbours are an element's atoms up to 1.25 times as far as its nearest. A Bader charge is left out where the program warned that the basins are ill-defined. A segregation energy is a form's energy less that of the guest's lowest form in the perfect crystal, so a negative one means that the interface binds it. Whether the guest would dissolve or precipitate isn't tested.", "known_errors": "In our tests on 6 cases at interfaces, twice the area moved the lowest segregation energy by 0.04 eV on average (8% of the mean size, and at most 0.11 eV), and the change in the work of separation by 0.07 eV on average (8% of the mean size, and at most 0.18 eV). Harder searches on other potentials found a form over 0.05 eV lower, in the bulk or at the interface, in none of 20 random cases, and on the faces in 4 of 20. None of those tests had a compound wire or SiO2. ", "lab_check": "Too few measurements could be compared to pass or fail our segregation energies at interfaces. Against the only one, a loosely measured enthalpy at Al's interface with Al₂O₃, r²SCAN bound the guest too weakly, by 57% of the measured size.", "clean_interface": {"method": "r²SCAN", "surface_cells_of_wire_and_partner": [10, 18], "angle_between_their_shortest_lattice_vectors_deg": 5.3, "wire_strain_percent": 0, "partner_principal_strains_percent": [-2.2, -4.2], "wire_thickness_A": 12.8, "partner_thickness_A": 9.5, "wire_atoms_in_a_full_layer": 20, "wire_atoms_added_at_the_interface": 0, "wires_outer_layers": [{"atoms": 20, "spacing_from_the_partners_first_layer_A": 2.24}], "pairs_across_the_interface": {"Al-Ti": {"shortest_A": 2.73, "within_3.37_A": {"pairs_per_nm2": 25.4, "mean_A": 2.95}}, "Ru-Ti": {"shortest_A": 2.46, "within_3.67_A": {"pairs_per_nm2": 31.8, "mean_A": 2.91}}}, "work_of_separation_J_m2": 4.82, "work_of_parting_one_layer_within_the_wire_J_m2": 4.22, "found_by": "learned potentials' searches over translations and the number of the wire's formula units, with the lowest forms relaxed in r²SCAN. The orientation and termination were chosen, and the interface was kept sharp."}, "in_the_perfect_crystal": [{"form": "in place of Al", "r²SCAN": {"site_without_the_guest": {"neighbours": "8 Ru at a mean 2.58 Å and 6 Al at a mean 2.98 Å", "Voronoi_volume_A3": 13.3}, "guest_to_neighbours_A": {"Ru": [2.48, 2.48, 2.48, 2.48, 2.48, 2.48, 2.48, 2.48], "Al": [3.07, 3.07, 3.07, 3.07, 3.07, 3.07]}, "guest_Voronoi_volume_A3": 12.3, "largest_move_of_the_host_A": 0.1, "guest_Bader_charge_e": -0.27}}], "at_the_interface": [{"form": "in place of Al, 1.3 Å from the plane", "such_places_per_nm2": 0.79, "r²SCAN": {"site_without_the_guest": {"neighbours": "6 Ru at a mean 2.56 Å, 3 Ti at a mean 2.88 Å and 4 Al at a mean 2.93 Å", "Voronoi_volume_A3": 13.7}, "guest_to_neighbours_A": {"Ru": [2.34, 2.42, 2.44, 2.45, 2.49, 2.64], "Ti": [2.62, 2.88, 2.95], "Al": [2.91, 3.0, 3.05, 3.09]}, "guest_Voronoi_volume_A3": 12.7, "largest_move_of_the_host_A": 0.15, "segregation_energy_eV": -0.21}}, {"form": "in place of Al, 1.3 Å from the plane", "such_places_per_nm2": 0.79, "r²SCAN": {"site_without_the_guest": {"neighbours": "6 Ru at a mean 2.55 Å, 3 Ti at a mean 2.90 Å and 4 Al at a mean 2.93 Å", "Voronoi_volume_A3": 13.7}, "guest_to_neighbours_A": {"Ru": [2.33, 2.4, 2.43, 2.44, 2.46, 2.62], "Ti": [2.64, 2.98, 2.98], "Al": [2.88, 2.98, 3.07, 3.08]}, "guest_Voronoi_volume_A3": 12.7, "largest_move_of_the_host_A": 0.18, "segregation_energy_eV": -0.21}}, {"form": "in place of Al, 1.3 Å from the plane", "such_places_per_nm2": 0.79, "r²SCAN": {"site_without_the_guest": {"neighbours": "6 Ru at a mean 2.55 Å, 3 Ti at a mean 2.91 Å and 4 Al at a mean 2.94 Å", "Voronoi_volume_A3": 13.8}, "guest_to_neighbours_A": {"Ru": [2.32, 2.38, 2.42, 2.45, 2.45, 2.63], "Ti": [2.64, 2.96, 3.09], "Al": [2.87, 2.95, 3.07, 3.12]}, "guest_Voronoi_volume_A3": 12.7, "largest_move_of_the_host_A": 0.17, "segregation_energy_eV": -0.2}}, {"form": "in place of Al, 1.3 Å from the plane", "such_places_per_nm2": 0.79, "r²SCAN": {"site_without_the_guest": {"neighbours": "6 Ru at a mean 2.56 Å, 3 Ti at a mean 2.90 Å and 4 Al at a mean 2.94 Å", "Voronoi_volume_A3": 13.8}, "guest_to_neighbours_A": {"Ru": [2.33, 2.41, 2.45, 2.46, 2.47, 2.67], "Ti": [2.61, 2.88, 2.98], "Al": [2.91, 2.98, 3.03, 3.14]}, "guest_Voronoi_volume_A3": 12.7, "largest_move_of_the_host_A": 0.18, "segregation_energy_eV": -0.2}}, {"form": "in place of Al, 1.2 Å from the plane", "such_places_per_nm2": 0.79, "r²SCAN": {"site_without_the_guest": {"neighbours": "6 Ru at a mean 2.57 Å, 3 Ti at a mean 2.91 Å and 4 Al at a mean 2.94 Å", "Voronoi_volume_A3": 14.0}, "guest_to_neighbours_A": {"Ru": [2.35, 2.41, 2.44, 2.46, 2.54, 2.6], "Ti": [2.64, 2.81, 3.01], "Al": [2.92, 3.01, 3.05, 3.07]}, "guest_Voronoi_volume_A3": 12.8, "largest_move_of_the_host_A": 0.2, "segregation_energy_eV": -0.12}}, {"form": "in place of Al, 1.2 Å from the plane (the roomiest site)", "such_places_per_nm2": 0.79, "r²SCAN": {"site_without_the_guest": {"neighbours": "6 Ru at a mean 2.57 Å, 3 Ti at a mean 3.00 Å and 4 Al at a mean 2.95 Å", "Voronoi_volume_A3": 14.3}, "guest_to_neighbours_A": {"Ru": [2.32, 2.36, 2.43, 2.44, 2.48, 2.63], "Ti": [2.68, 2.93, 3.29], "Al": [2.87, 2.91, 3.08, 3.12]}, "guest_Voronoi_volume_A3": 12.8, "largest_move_of_the_host_A": 0.3, "segregation_energy_eV": -0.1}}, {"form": "in place of Al, 3.3 Å from the plane (the tightest site)", "such_places_per_nm2": 0.79, "r²SCAN": {"site_without_the_guest": {"neighbours": "8 Ru at a mean 2.60 Å and 6 Al at a mean 2.96 Å", "Voronoi_volume_A3": 13.4}, "guest_to_neighbours_A": {"Ru": [2.4, 2.41, 2.45, 2.45, 2.48, 2.5, 2.7, 2.71], "Al": [2.97, 2.98, 3.05, 3.06, 3.06, 3.14]}, "guest_Voronoi_volume_A3": 12.5, "largest_move_of_the_host_A": 0.13, "guest_Bader_charge_e": -0.29, "segregation_energy_eV": 0.34}}], "lowest_form": {"segregation_energy_eV": {"r²SCAN": -0.21, "PBEsol": -0.15, "RPBE": -0.18}, "agreement": "The methods agree on the sign. In r²SCAN, PBEsol and RPBE the interface binds the guest. They span 0.06 eV, or 29% of the largest."}, "cohesion": {"method": "The cell is parted between its two materials by 13 Å of vacuum, with a dipole correction, and relaxed. The change in the work of separation is the guest's energy on the faces less that in its lowest form at the interface (Rice and Wang's measure), so a positive one strengthens it and a negative one embrittles it. This is ideal brittle parting, with no plasticity, and it matters only as far as the guest gathers there. r²SCAN relaxed 3 of the potential's forms on the faces. The two materials stay joined at the cell's second interface.", "lab_check": "This sort missed its lab check, of the sign of a guest's effect on adhesion. With the guest in the lowest form that counted on either face, r²SCAN (in some cases r²SCAN+rVV10) had the right sign in 12 of 13 cases where it lowers a measured adhesion, and in 6 of 11 where it raises one (3 of 11 before we found values on oxides' faces unsound, and stopped counting them). With the guest kept on the wire's face those were 9 of 13 and 9 of 11. Most of the measurements are loose, and a bare face can be far more reactive than a real one.", "doubts": ["Some of these results are doubtful; see the notes after them."], "with_the_guest_on_the_face_of_the_wire": {"form": "in place of Al, 0.2 Å beneath the outermost plane of the face of RuAl", "r²SCAN": {"site_without_the_guest": {"neighbours": "6 Ru at a mean 2.58 Å and 4 Al at a mean 2.97 Å"}, "guest_to_neighbours_A": {"Ru": [2.39, 2.39, 2.43, 2.43, 2.44, 2.44], "Al": [2.89, 2.89, 3.1, 3.1]}, "largest_move_of_the_host_A": 0.17, "guest_Bader_charge_e": -0.33, "change_in_work_function_eV": -0.04, "segregation_energy_eV": -0.7}, "change_in_work_of_separation_eV_per_guest": {"r²SCAN": -0.49, "PBEsol": -0.42, "RPBE": -0.49}, "at_this_coverage": {"r²SCAN": {"J_m2": -0.06, "percent_of_the_clean_work": -1.3}}, "agreement": "The methods agree on the sign. In r²SCAN, PBEsol and RPBE it lowers the work of separation of the interface. They span 0.07 eV, or 14% of the largest."}, "with_the_guest_on_the_face_of_the_other_material": {"form": "1.6 Å beyond the outermost plane of the face of Ti, with one Al site left empty on the other face", "r²SCAN": {"site_without_the_guest": {"neighbours": "6 Ru at a mean 2.58 Å and 4 Al at a mean 2.97 Å"}, "guest_to_neighbours_A": {"Ti": [2.4, 2.41, 2.6, 2.61]}, "largest_move_of_the_host_A": 0.42, "change_in_work_function_eV": 0.26, "segregation_energy_eV": 1.1}, "change_in_work_of_separation_eV_per_guest": {"r²SCAN": 1.31, "PBEsol": 1.8, "RPBE": 1.25}, "at_this_coverage": {"r²SCAN": {"J_m2": 0.17, "percent_of_the_clean_work": 3.5}}, "agreement": "The methods agree on the sign. In r²SCAN, PBEsol and RPBE it raises the work of this parting, which isn't the easiest. They span 0.55 eV, or 31% of the largest."}, "notes_on_the_results": {"doubts": ["In r²SCAN, PBEsol and RPBE, on the faces, the cell without the guest is magnetic, and the guest can change its moments.", "The clean RuAl parts more easily within itself, so this isn't where the joint would break, and its own atoms may also gain by staying on the other face."]}}, "structure": {"about": "The lowest form at the interface, relaxed in r²SCAN, in Å, from the guest outwards. The interface is normal to z.", "cell": [[8.948, 4.218, 0.0], [-2.983, 12.655, 0.0], [-0.149, -0.954, 22.234]], "atoms": "P 0.00 0.00 0.00; Ru -1.39 -0.08 -1.88; Ru 1.49 -0.09 -1.90; Ru -1.41 1.98 0.21; Ru 1.50 1.93 0.23; Ru -1.36 -2.07 0.33; Ti 1.17 -0.66 2.25; Ru 1.52 -2.14 0.28; Ti -1.59 -0.44 2.36; Al 0.07 2.08 -2.03; Ti -0.04 1.86 2.28; Al 0.07 -2.23 -2.01; Al -3.04 -0.07 0.06; Al 3.09 -0.09 0.00; Ti -0.55 -3.09 2.46; Ti 2.85 1.69 2.28; Al -2.90 2.03 -1.99; Al 0.06 -0.08 -4.08; Al -2.91 -2.18 -1.94; Al 0.09 4.13 0.10; Al 3.04 2.02 -1.97; Ti -2.92 2.04 2.24; Al 3.06 -2.18 -1.96; Al 0.10 -4.29 0.03; Ti 2.15 -3.39 2.36; Ti 3.96 -0.93 2.43; Ru -1.42 2.03 -4.08; Ru -1.40 4.15 -1.96; Ru 1.56 2.02 -4.08; Ru -1.43 -2.18 -4.06; Ru 1.58 4.14 -1.93; Ru -4.42 -0.09 -1.97; Ru -4.38 2.06 0.22; Ru 1.57 -2.18 -4.07; Ti 1.31 0.89 4.63; Ti -3.28 -2.76 2.44; Ru -1.42 -4.30 -1.98; Ti -0.35 -1.44 4.72; Ru -4.43 -2.23 0.30; Ru 4.56 -0.07 -1.99; Ru 1.58 -4.30 -2.00; Al -2.91 -0.08 -4.09; Al -2.85 4.14 0.05; Ti -1.55 1.14 4.66; Ru 4.56 -2.21 0.34; Ti 1.56 4.13 2.56; Al 3.05 -0.08 -4.10; Al 3.04 4.12 0.11; Ti -4.47 -0.26 2.54; Al -2.88 -4.28 0.05; Ti -1.33 4.33 2.54; Al 3.11 -4.29 -0.02; Ti 2.40 -1.72 4.68; Al 0.08 4.14 -4.09; Ti -3.12 -1.21 4.79; Ti 0.10 3.43 4.81; Al 0.07 -4.29 -4.12; Ti 4.12 0.67 4.70; Ti 0.46 -5.81 2.46; Ru -4.39 2.03 -4.08; Ru -4.37 4.15 -1.99; Ti 0.76 -4.12 4.78; Ru -1.42 -0.08 -6.20; Ru 1.56 -0.08 -6.21; Ru 4.54 2.03 -4.06; Ti -2.05 -3.85 4.76; Ru -1.37 6.30 0.31; Ru 4.55 -2.18 -4.06; Ti 2.95 3.22 4.81; Ru 1.61 6.29 0.25; Ti -2.29 -5.54 2.50; Al 0.07 2.03 -6.19; Al -2.90 4.14 -4.11; Al 0.07 -2.19 -6.16; Ti 4.89 -3.65 2.37; Al 0.09 6.25 -1.96; Ru -1.39 -6.41 0.36; Al 3.05 4.14 -4.09; Ti -4.39 1.38 4.70; Ru 4.57 -4.29 -2.01; Ti -2.76 3.65 4.78; Al -2.91 -4.29 -4.12; Ti -4.21 4.57 2.45; Al 0.09 -6.40 -1.94; Al 3.07 -4.29 -4.13; Ti 0.27 6.60 2.31; Al -2.90 2.03 -6.19; Al -5.83 4.13 0.00; Al -2.93 -2.19 -6.16; Al 3.05 2.03 -6.18; Al 3.06 -2.19 -6.17; Al 3.07 6.25 -1.99; Ti 1.07 -0.75 7.16; Al -2.89 -6.40 -1.94; Ti 3.54 -4.34 4.74; Ti 5.22 -1.99 4.76; Ti -0.09 1.80 7.14; Ti -1.73 -0.55 7.22; Ti 3.13 6.42 2.25; Ru -1.41 4.14 -6.20; Ru -1.41 6.25 -4.07; Ru -4.40 -0.08 -6.20; Ru 1.56 4.14 -6.20; Ru 1.57 6.25 -4.07; Ti 1.74 5.79 4.72; Ru -1.42 -4.30 -6.22; Ru 4.54 -0.08 -6.22; Ru -1.41 -6.40 -4.06; Ru 1.57 -4.30 -6.22; Ti -1.07 5.99 4.77; Ti 2.75 1.59 7.16; Ti -0.56 -3.06 7.19; Ti -2.96 2.03 7.15; Ti -0.90 -6.45 4.81; Ti 3.88 -0.96 7.13; Ti 2.23 -3.30 7.16; Al -5.88 4.15 -4.12; Ti -5.59 3.89 4.74; Al 0.06 -0.08 -8.32; Ti -3.36 -2.86 7.20; Ti 1.55 4.11 7.28; Ti -1.28 4.34 7.28; Ti -4.56 -0.34 7.26; Ru -4.39 4.14 -6.22; Ru -1.44 -2.19 -8.27; Ru -1.42 2.03 -8.33; Ru 1.55 2.02 -8.32; Ru 1.56 -2.19 -8.28; Al 0.08 6.25 -6.16; Al -2.92 -0.08 -8.29; Ru 4.56 -4.29 -6.23; Al 3.04 -0.08 -8.34; Al 0.08 -6.40 -6.17; Ti 0.56 -5.68 7.23; Ti -2.23 -5.42 7.18; Al 0.08 4.14 -8.30; Al 3.07 6.25 -6.17; Al -2.91 -6.40 -6.17; Al 0.07 -4.29 -8.33; Ti 5.02 -3.56 7.18; Ti -4.09 4.60 7.24; Ti 1.33 0.89 9.41; Ti -1.57 1.10 9.40; Ru -4.39 2.04 -8.31; Ru 4.52 2.02 -8.30; Ru 4.55 -2.19 -8.30; Ti -0.27 -1.36 9.63; Al -2.90 4.15 -8.32; Al 3.05 4.14 -8.29; Al -2.93 -4.30 -8.34; Ti 0.37 6.71 7.18; Al 3.06 -4.29 -8.34; Ti 2.53 -1.61 9.48; Ti 3.16 6.46 7.15; Ti -3.14 -1.18 9.69; Ti 0.03 3.36 9.70; Ti 0.83 -4.00 9.57; Ti 4.22 0.67 9.49; Ti -1.92 -3.77 9.57; Ru -1.40 6.25 -8.28; Al 0.01 -2.18 -10.27; Ru 1.59 6.26 -8.29; Ti -4.48 1.29 9.45; Al 0.06 2.02 -10.38; Ru -1.42 -6.40 -8.30; Ru -1.46 -0.11 -10.53; Ti 2.92 3.19 9.71; Ti -2.83 3.57 9.63; Ru 1.52 -0.13 -10.59; Al -2.98 -2.17 -10.29; Al 3.01 2.03 -10.34; Al -2.90 2.04 -10.37; Al 3.03 -2.18 -10.31; Ti 3.53 -4.34 9.49; Ti 1.61 5.70 9.53; Ti -1.17 5.93 9.57; Ru -4.42 -0.09 -10.51; Ru 1.58 4.14 -10.51; Ru -1.38 4.17 -10.54; Ru -1.43 -4.27 -10.62; Ti -0.95 -6.45 9.54; Ru 1.57 -4.29 -10.62; Ru 4.52 -0.07 -10.64; Ti -5.65 3.82 9.49; Ti -3.67 -6.10 9.45; Al 0.13 6.24 -10.28; Al 0.13 -6.40 -10.28; Al 3.07 8.36 -8.35; Ru -4.37 4.19 -10.61; Ru 4.56 -4.30 -10.65; Al 3.10 6.25 -10.32; Al -2.90 -6.39 -10.32"}, "run_times": ["relaxations with the learned potential PET-MAD, which propose the guest's sites, 3 runs (128 to 192 atoms): 54 to 272 s each on 16 vCPUs (AMD EPYC, Intel Xeon).", "r²SCAN relaxation, 13 runs (128 to 192 atoms): 93 to 1,086 s each on 8 vCPUs (AMD EPYC, AMD EPYC 9755, Intel Xeon).", "r²SCAN single point, with a search for lower electronic states, in the DFT code, 9 runs (128 to 192 atoms): 162 to 4,278 s each on 16 vCPUs (AMD EPYC, Intel Xeon).", "r²SCAN single point, with a search for lower electronic states, in the DFT code, 2 runs (128 to 192 atoms): 39 to 59 s each on one H200.", "PBEsol stresses of the perfect crystal, for its lattice, in the DFT code (2 atoms): 5 s on 16 vCPUs (AMD EPYC).", "PBEsol single point, with a search for lower electronic states, in the DFT code, 4 runs (128 to 192 atoms): 17 to 47 s each on one H200.", "RPBE stresses of the perfect crystal, for its lattice, in the DFT code (2 atoms): 5 s on 16 vCPUs (AMD EPYC).", "RPBE single point, with a search for lower electronic states, in the DFT code, 3 runs (128 to 192 atoms): 24 to 33 s each on one H200.", "RPBE single point, with a search for lower electronic states, in the DFT code, 4 runs (128 to 192 atoms): 21 to 48 s each on one H100.", "PBEsol single point, with a search for lower electronic states, in the DFT code, 3 runs (192 atoms): 39 to 62 s each on one H100.", "r²SCAN relaxation (192 atoms): 27 s on one H200.", "r²SCAN relaxation, 4 runs (192 atoms): 31 to 53 s each on one H100.", "r²SCAN single point, with a search for lower electronic states, in the DFT code, 2 runs (192 atoms): 64 to 83 s each on one H100."]}